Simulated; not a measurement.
{"formula": "CaAg2NpBr8", "space_group": "P2/m", "property": "magnetic ground state among collinear orders", "method": {"name": "r²SCAN+rVV10", "program": "dft", "known_error": "On compounds of Ce, Yb and the actinides in our tests, it told rightly whether a magnet has a net moment or is an antiferromagnet in 29 of 41, and gave moments to 30 of 43 that have no magnetic order."}, "notes": ["The moments are spins alone, and a site's is that within a sphere whose radius is about 0.4 of its atom's shortest bond.", "A label such as Br2 counts that element's sites, in the structure's order.", "A partly filled 5f shell has several states in r²SCAN, and a calculation can end in one that is up to 0.1 eV per atom above the lowest, with another gap and another ranking of the magnetic orders.", "The moments on neptunium are the spins alone, without the orbital moment, which opposes the spin and is usually as large or larger. The real moments on neptunium, and their order, may be quite different, or they may vanish.", "r²SCAN puts the filled 5f levels of neptunium too high and the empty ones too low, so the real gap may be much wider than r²SCAN's, as it was by 1.5 to 2 eV in our tests of three dioxides."], "caution": "Some of these results are doubtful; see the notes after them.", "values": {"magnetic_order": "antiferromagnetic", "kind_of_order_is_decided_in_this_method": true, "net_moment_μB_per_formula_unit": 0.0, "site_moments_μB": {"Np": [3.02, -3.02], "Br2": [0.03, -0.03]}, "list_of_orders": [{"order": "the ground state's order (spins opposed in all of the Np–Np pairs at 6.44 Å, none at 6.80 Å and all at 8.40 Å)", "energy_meV_per_magnetic_atom": -1.5}, {"order": "spins opposed in none of the Np–Np pairs at 6.44 Å, all at 6.80 Å and all at 8.40 Å", "energy_meV_per_magnetic_atom": -1.4}, {"order": "spins opposed in all of the Np–Np pairs at 6.44 Å, none at 6.80 Å and none at 8.40 Å", "energy_meV_per_magnetic_atom": -1.3}, {"order": "spins opposed in none of the Np–Np pairs at 6.44 Å, all at 6.80 Å and none at 8.40 Å", "energy_meV_per_magnetic_atom": -1.1}, {"order": "parallel spins", "energy_meV_per_magnetic_atom": 0}]}, "structure": {"cell": {"a": 6.445, "b": 8.397, "c": 6.804, "beta": 93.11}, "sites": [["Ag", "2i", 0, 0.2411, 0], ["Ca", "1g", 0.5, 0, 0.5], ["Np", "1h", 0.5, 0.5, 0.5], ["Br", "2m", 0.2443, 0, 0.1552], ["Br", "2n", 0.2421, 0.5, 0.1618], ["Br", "4o", 0.2582, 0.262, 0.6552]], "relaxed_in": "r²SCAN+rVV10", "starting_structure": "a calculated one from the Alexandria database"}, "ground_state": {"method": "r²SCAN+rVV10", "program": "dft", "energy_above_hull_meV_per_atom": null}, "notes_on_the_results": {"notes": ["By their coarse meshes of k-points, the list's energies can be several meV off.", "The crystal's strongest bonds, judged by their lengths, formed layers before its relaxation, and now form a three-dimensional network.", "Spins are opposed in all of the Np–Np pairs at 6.44 Å and in none at 6.80 Å. The spins form alternating (110) layers, 5.1 Å apart. With its spins parallel, the net moment is 3.00 μB per formula unit, which counts the spin outside the spheres too.", "This is the lowest state found from eight collinear starts. The list's distances and energies, per Np, are from rougher runs with fewer k-points, on the structure relaxed from parallel spins. With the full k-points, and relaxed only where that promised a gain, this state lies 1.5 meV per Np below parallel spins. Relaxing this order promised next to no gain, so its structure is the one to which the parallel start relaxed. The list leaves out further states, from −0.7 up.", "The f electrons can settle in several states here, and a plain start needn't reach the lowest. So after a first relaxation and search of the magnetic orders, the DFT code searched for it, on coarse settings and with no symmetry imposed. The r²SCAN+rVV10 structure and order were then found again, starting from that search's orbitals. A lower state may still exist, as in a larger cell. The starts and orders that this record tells of are the second search's. Each search of the orbitals was also tried with a negligible U, of 10⁻⁶ eV, which can change where it ends. The crystal isn't compared with competing phases, since their orbitals weren't searched in that way. The ground state wasn't run with spin–orbit coupling, since such a run can't be started from chosen orbitals here."]}}